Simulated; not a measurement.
{"formula": "NaCdInBr4", "space_group": "P2_1/m", "property": "orbital make-up of the electronic states", "method": {"name": "r²SCAN+rVV10, with Löwdin's projections of the states", "program": "our DFT code", "known_error": "In our tests on 61 crystals, our DFT code and VASP agreed within 0.05 eV on a centre and 1 point on a share nine times in ten, but another choice of orbitals often changes a share by 10 to 60% of itself, and typically moves a centre by 0.1 eV, or by 0.3 for an early metal's d and 0.7 for a metal's p."}, "notes": ["Our DFT code projects the states on free atoms' orbitals, made orthogonal by Löwdin's method, and our own script averages over energy, so counts and shares are approximate.", "A shell's centre is the mean energy of the middle 80% of its filled states, over all its element's atoms, and its marks are the means around their 10% and 90% points. Its count includes its share of the bonds, so a formally empty shell has one too.", "In our tests against measurement (in arXiv:1505.05245 and arXiv:2007.11150), r²SCAN put the d states of Zn and Cd 1.6 to 3.2 eV too high.", "Energies are from the valence-band top, and states are counted down to −17 eV. A shell may have gaps between its marks, so its centre is a mean and needn't be a level. Weight in a distant band can pull a mark far out, and the centre too.", "The shares of the highest filled and the lowest empty state are means over any states that are degenerate with them. Those within 0.3 eV can differ, since a flatter band nearby can outweigh that state.", "These states are calculated without spin–orbit coupling, which would split Br 4p and In 5p.", "The remaining notes are on the crystal's structure and ground state.", "The gap of a halide in r²SCAN+rVV10 is typically 25 to 35% too narrow, by our tests."], "caution": "Some of these results are doubtful; see the notes after them.", "values": {"filled_shells": {"Cd 4d": {"electrons_per_atom": 10.0, "centre_eV": -7.96, "lower_mark_eV": -8.0, "upper_mark_eV": -7.7}, "In 5s": {"electrons_per_atom": 1.9, "centre_eV": -2.23, "lower_mark_eV": -4.5, "upper_mark_eV": -0.3}, "In 5p": {"electrons_per_atom": 0.8, "centre_eV": null, "lower_mark_eV": null, "upper_mark_eV": -1.8}, "Br 4p": {"electrons_per_atom": 5.6, "centre_eV": -2.1, "lower_mark_eV": -3.8, "upper_mark_eV": -1.2}}, "shares_within_0.3_eV_of_the_valence_band_top_percent": {"Br 4p": 54, "In 5s": 42, "Cd 4d": 1, "the rest": 3}, "shares_within_0.3_eV_of_the_conduction_band_bottom_percent": {"In 5p": 37, "Br 4p": 16, "In 5s": 1, "the rest": 46}, "shares_of_the_highest_filled_state_percent": {"Br 4p": 59, "In 5s": 39, "Cd 4d": 1, "the rest": 1}, "shares_of_the_lowest_empty_state_percent": {"In 5p": 42, "Br 4p": 15, "the rest": 43}}, "structure": {"cell": {"a": 7.163, "b": 7.401, "c": 8.68, "beta": 106.78}, "sites": [["Na", "2e", 0.2208, 0.25, 0.0604], ["Cd", "2e", 0.7618, 0.25, 0.1774], ["In", "2e", 0.2233, 0.25, 0.5473], ["Br", "2e", 0.5198, 0.25, 0.8916], ["Br", "2e", 0.5633, 0.25, 0.3832], ["Br", "4f", -0.0193, 0.0107, 0.7732]], "relaxed_in": "r²SCAN+rVV10", "starting_structure": "a calculated one from the Alexandria database"}, "ground_state": {"method": "r²SCAN+rVV10", "program": "our DFT code", "energy_above_hull_meV_per_atom": 80, "magnetic_order": "none"}, "notes_on_the_results": {"notes": ["Part of In 5p lies far down, among the s bands, which pull its lower mark down to −14.5 eV, and can pull its centre too, which comes out at −4.72 eV, so neither is given as a value.", "The rest of the states lies in shells that aren't named, such as most elements' outer s, or in no orbital, as between the atoms. At the conduction-band bottom it is so large that the named shells are a poor description. Most metals' empty p shells aren't projected on, so their neighbours' counts and shares take in part of that weight."]}, "run_times": {"this_property": ["Our DFT code, r²SCAN+rVV10 single point with density of states (14 atoms, 48 k-points, 448-point k-mesh for the density of states): 58 s on 16 vCPUs (Intel Xeon)."]}}